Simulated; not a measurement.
{"formula": "LiMgPO4", "space_group": "Pnma", "property": "the electronic and static permittivities, Born charges and optical vibrations at Γ", "method": {"name": "a repeat of the dielectric response, starting from the crystal as relaxed in r²SCAN", "program": "VASP 6.6.1", "run_in": "r²SCAN", "the_first_calculation_was_run_in": "r²SCAN", "as_run": ["VASP calculated the response to a field from finite fields, and the vibrations at Γ from displacements in r²SCAN, for the crystal as our DFT code relaxed it."], "by_quantity": ["birefringence: r²SCAN, of the electrons alone, at long wavelengths; in size", "refractive index: r²SCAN, of the electrons alone, at long wavelengths"], "the_first_calculation_in_general": "Perturbation theory gives the electronic permittivity and, except in most magnets, the Born charges. Where it can't take the ground state's functional, another stands in. Harmonic vibrations give the ions' part. Against measurements, r²SCAN's electronic permittivity was typically 5% off (HSE06's 2%), at worst 31% high or 66% low, and the top frequency 3%. Across 120 crystals, r²SCAN's static permittivity was typically 4% off below 20, and 21% above. Our DFT code gives the electrons' response and force constants. A repeat uses VASP. Our own scripts take slopes where runs give only forces or Berry phases, impose symmetry and sum rules, find the modes, and apply Gonze and Lee's formulas.", "caveats": ["VASP's response to a field is on a fixed k-mesh, and unlike our DFT code's has no test of its own error."]}, "notes": ["VASP calculated the response to a field from finite fields, and the vibrations at Γ from displacements in r²SCAN, for the crystal as our DFT code relaxed it.", "VASP's response to a field is on a fixed k-mesh, and unlike our DFT code's has no test of its own error. We set its finite fields up to 2.5 times as strong as those from which VASP warns of tunnelling."], "structure": {"cell": {"a": 10.118, "b": 5.891, "c": 4.679}, "sites": [["Li", "4a", 0, 0, 0], ["Mg", "4c", 0.2226, 0.25, 0.4821], ["P", "4c", 0.4057, 0.25, 0.9165], ["O", "4c", 0.0478, 0.25, 0.7012], ["O", "4c", 0.3996, 0.25, 0.242], ["O", "8d", 0.1658, 0.5432, 0.2791]], "relaxed_in": "r²SCAN", "starting_structure": "a measured one from the Crystallography Open Database"}, "values": {"electronic_permittivity": 2.56, "static_permittivity": 7.1, "refractive_index": 1.601, "birefringence": 0.02, "lowest_optical_vibration_at_Γ_in_cm⁻¹": 121, "highest_vibration_at_Γ_without_the_longitudinal_shift_in_cm⁻¹": 1149, "highest_vibration_at_Γ_with_the_longitudinal_shift_in_cm⁻¹": 1189}, "notes_on_the_results": {"notes": ["Electronic permittivity ε∞, with the ions held: 2.54 along a, 2.55 along b and 2.60 along c, with a mean of 2.56. Well below the gap and above the vibrations, the mean gives a refractive index of 1.601, and the birefringence is 0.020.", "Born charges in e, as means over directions: Li +1.08 (principal values +0.78, +1.15 and +1.29), Mg +2.15, P +3.20, O1 −1.58 (principal values −2.13, −1.32 and −1.29), O2 −1.60 (principal values −2.34, −1.23 and −1.22), O3 −1.62 (principal values −2.20, −1.45 and −1.21).", "Static permittivity, with the ions free and the cell held: 6.99 along a, 7.19 along b and 7.09 along c, with a mean of 7.09. Of the 4.53 that the ions add to the mean, 0.50 comes from the vibration at 203 cm⁻¹ (kinetic energy 90% Li), 0.42 from that at 269 cm⁻¹ (65% Li and 25% O) and 0.40 from that at 395 cm⁻¹ (55% Mg, 26% O and 19% Li). The polar vibrations' mean frequency, weighted by what each adds and taken over inverse squares, is 313 cm⁻¹.", "Optical vibrations at Γ, without the longitudinal shift, run from 121 to 1149 cm⁻¹, and number 81. The lowest one's kinetic energy is 49% O, 28% P and 14% Li, and the highest one's 56% O and 42% P. With the field that a long polar wave brings, the highest frequency in any direction is 1189 cm⁻¹."]}, "run_times": {"this_calculation": ["VASP, r²SCAN finite-field permittivity and Born charges with their ground state (28 atoms, 32 k-points): 54 min on 16 vCPUs (AMD EPYC).", "VASP, r²SCAN forces in one displaced cell for Γ phonons, 28 runs (28 atoms, 36 k-points): 2.2 to 4.8 min each on 16 vCPUs, summing to 90 min.", "Together these used 38 vCPU-hours."]}}